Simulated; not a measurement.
{"formula": "Fr2LiCeCl6", "space_group": "Fm-3m", "property": "band gap", "method": {"name": "HSE06, without phonons or spin–orbit coupling", "program": "dft", "known_error": "We have no test on such magnets, and in our tests on 44 magnetic insulators of 3d metals HSE06 missed the measured gap by 0.7 eV on average."}, "notes": ["Spin–orbit coupling, which is left out, splits a partly filled f shell, and may change this gap markedly.", "The remaining notes are on the crystal's structure and ground state.", "Nearly all the compounds of Fr from which the hull is built are copies of like elements' compounds, so a missing competing phase is likelier than usual.", "r²SCAN+U can choose the wrong magnetic order, or give one to a crystal that really has none."], "caution": "The crystal's structure or ground state is in some doubt; see the notes after the results.", "structure": {"cell": {"a": 10.753}, "sites": [["Fr", "8c", 0.25, 0.25, 0.25], ["Li", "4a", 0, 0, 0], ["Ce", "4b", 0.5, 0.5, 0.5], ["Cl", "24e", 0.2438, 0, 0]], "relaxed_in": "r²SCAN+U (U = 1 eV on Ce)", "starting_structure": "a guess, made by putting other elements into another crystal's structure, with its cell estimated from like compounds, by learned potentials and a fit to DFT's volumes"}, "values": {"band_gap_eV": 4.84, "gap_type": "direct", "valence_top_at": "X", "conduction_bottom_at": "X", "least_direct_gap_eV": 4.84, "band_gap_with_spin_orbit_eV": null, "sizes_of_the_largest_moments_within_atomic_spheres_μB": {"Ce": 0.98}}, "ground_state": {"method": "r²SCAN+U", "program": "dft", "energy_above_hull_meV_per_atom": 0, "band_gap_eV": 2.15, "band_gap_with_spin_orbit_eV": 2.09, "magnetic_order": "ferromagnetic", "kind_of_order_is_decided_in_this_method": false}, "notes_on_the_results": {"notes": ["Both edges belong to the majority spin.", "The valence bands are as high at W, to within 0.01 eV.", "HSE06 with spin–orbit coupling isn't set up here for magnets. The change that the coupling makes in r²SCAN+U would leave a gap of 4.78 eV, but what it does to this partly filled shell there needn't hold in HSE06.", "The remaining notes are on the crystal's structure and ground state.", "The magnetic order is undecided, since the lowest states are too close to rank with confidence. The spins lie 7.6 Å or more apart and hardly couple, so they would be paramagnetic at all but the lowest temperatures."]}, "run_times": {"this_property": ["HSE06 single point with band energies (10 atoms, 3×3×3 k-mesh, bands at 3 k-points, spin-polarised): 4.2 min on 16 vCPUs (Intel Xeon)."]}}